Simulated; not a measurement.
{"formula": "Ba2SnS3F2", "space_group": "Pnma", "property": "band gap", "method": {"name": "HSE06, without phonons or spin–orbit coupling, but for the values that name the coupling", "program": "dft", "known_error": "In our tests on 150 semiconductors to which it gave 1 to 4 eV, HSE06 missed the measured gap by 0.3 eV on average, and was up to about 1 eV too narrow in ionic ones."}, "notes": ["The change that spin–orbit coupling makes to the gap is from HSE06 made self-consistent with it."], "structure": {"cell": {"a": 6.255, "b": 19.333, "c": 6.361}, "sites": [["Ba", "8d", 0.247, 0.076, -0.0025], ["Sn", "4c", 0.3431, 0.25, 0.5838], ["S", "4c", 0.2368, 0.25, 0.9584], ["S", "8d", 0.2568, 0.6373, -0.0159], ["F", "8d", 0.0009, 0.4993, 0.2528]], "relaxed_in": "r²SCAN", "starting_structure": "a measured one from the Crystallography Open Database"}, "values": {"band_gap_eV": 3.46, "gap_type": "direct", "valence_top_at": "Γ", "conduction_bottom_at": "Γ", "least_direct_gap_eV": 3.46, "band_gap_with_spin_orbit_eV": 3.42, "least_direct_gap_with_spin_orbit_eV": 3.42}, "measured": ["Measured on Ba2SnS3F2 (orthorhombic): band gap 3.21 eV (powder)."], "ground_state": {"method": "r²SCAN", "program": "dft", "energy_above_hull_meV_per_atom": 0, "band_gap_eV": 2.79, "band_gap_with_spin_orbit_eV": 2.75, "magnetic_order": "none"}, "run_times": {"this_property": ["HSE06 single point with band energies (32 atoms, 12 k-points, bands at 2 k-points): 28 s on 32 vCPUs (AMD EPYC).", "HSE06 single point (32 atoms, 9 k-points): 21 s on 16 vCPUs (AMD EPYC).", "HSE06+SOC single point (32 atoms, 9 k-points): 62 s on 32 vCPUs (AMD EPYC).", "Together these used 54 vCPU-minutes."]}}